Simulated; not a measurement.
{"formula": "Rb2CeThS4", "space_group": "P2/m", "property": "relaxed structure and formation energy", "method": {"name": "r²SCAN+rVV10", "program": "our DFT code"}, "notes": ["A learned potential took the relaxation's first steps, and DFT finished it. No distortion of lower symmetry was looked for, except any that an order of spins or orbitals brings, so the crystal may be unstable against one.", "The values with spin–orbit coupling rest on a further run, with no atom moved and the spins started along c. All the others leave it out. In our tests on ThN and ThTe, the coupling raised the formation energy by 0.01 eV per atom in our DFT code, but by 0.06 and 0.03 in VASP.", "The hull is built from a list of measured and predicted phases of these elements, in the same method. Most of those were relaxed by a learned potential and then loosely by DFT, which in a few left the potential's cell as it was.", "In our tests the cohesive energies of Th to Cm missed by up to 1 eV per atom.", "The states at the Fermi level are averaged over about 0.1 eV.", "A label such as Rb1 counts that element's sites, in the structure's order.", "The formation energy is relative to bcc Rb, fcc Ce, fcc Th and orthorhombic S₈.", "Our list of phases has no other structure of this formula, so none was compared.", "r²SCAN leaves the 4f electron of trivalent Ce at the Fermi level, which can make an insulator a metal. A partly filled 4f shell has several states in r²SCAN, and a calculation can end in one that is up to 0.1 eV per atom above the lowest.", "Thorium has no stable isotope, so this crystal is radioactive.", "r²SCAN+rVV10 can give a metal moments that are too large, or that the real one lacks, and can choose the wrong order.", "The moment on Ce is the spin alone, without the orbital moment, which opposes the spin and is usually larger."], "caution": "Some of these results are doubtful; see the notes after them.", "structure": {"cell": {"a": 7.247, "b": 4.178, "c": 8.015, "beta": 107.48}, "sites": [["Rb", "1a", 0, 0, 0], ["Rb", "1e", 0.5, 0.5, 0], ["Ce", "1f", 0, 0.5, 0.5], ["Th", "1g", 0.5, 0, 0.5], ["S", "2m", 0.2423, 0, 0.7027], ["S", "2n", 0.2721, 0.5, 0.2974]], "relaxed_in": "r²SCAN+rVV10", "before_relaxation": {"source": "a calculated one from the Alexandria database", "space_group": "P2/m", "cell": {"a": 7.265, "b": 4.194, "c": 8.117, "beta": 107.34}, "sites": [["Rb", "1a", 0, 0, 0], ["Rb", "1e", 0.5, 0.5, 0], ["Ce", "1f", 0, 0.5, 0.5], ["Th", "1g", 0.5, 0, 0.5], ["S", "2m", 0.2393, 0, 0.6991], ["S", "2n", 0.2724, 0.5, 0.3008]]}}, "values": {"formation_energy_eV_per_atom": -2.02, "energy_above_hull_meV_per_atom": 36, "cohesive_energy_eV_per_atom": 5.1, "band_gap_eV": 0.0, "states_at_fermi_level_per_eV_per_atom": 0.62, "unenhanced_sommerfeld_coefficient_mJ_per_K2_per_mol_of_atoms": 1.47, "density_g_per_cm3": 4.82, "volume_Å3_per_atom": 28.93, "magnetic_order": "antiferromagnetic", "kind_of_order_is_decided_in_this_method": false, "net_moment_μB_per_formula_unit": 0.0, "formation_energy_with_spin_orbit_eV_per_atom": -2.018, "band_gap_with_spin_orbit_eV": 0.0, "states_at_fermi_level_with_spin_orbit_per_eV_per_atom": 0.63, "dimensions_of_bonding": 3, "is_polar": false, "nearest_neighbours_Å": {"Th–S": 2.82, "Ce–S": 2.89, "Rb–S": 3.28}, "neighbours": {"Rb1": "6 S (4 at 3.33 and 2 at 3.36 Å) [RbS₆ octahedron, angles 78 to 102°]", "Rb2": "6 S (2 at 3.28 and 4 at 3.29 Å) [RbS₆ octahedron, angles 77 to 103°]", "Ce": "6 S (4 at 2.89 and 2 at 2.91 Å) [CeS₆ octahedron, angles 85 to 95°]", "Th": "6 S (2 at 2.82 and 4 at 2.85 Å) [ThS₆ octahedron, angles 86 to 94°]", "S1": "1 Th at 2.82 Å, 2 Ce at 2.89 Å and 3 Rb (2 at 3.29 and 1 at 3.36 Å)", "S2": "2 Th at 2.85 Å, 1 Ce at 2.91 Å and 3 Rb (1 at 3.28 and 2 at 3.33 Å)"}, "lowest_mixture_of_other_formulas": [{"formula": "RbCeS2", "space_group": "R-3m", "share_of_atoms": 0.5, "formation_energy_eV_per_atom": -2.128, "structure_is_from": "the Materials Project"}, {"formula": "Rb2ThS3", "space_group": "C2/m", "share_of_atoms": 0.375, "formation_energy_eV_per_atom": -1.954, "structure_is_from": "Alexandria"}, {"formula": "ThS", "space_group": "Fm-3m", "share_of_atoms": 0.125, "formation_energy_eV_per_atom": -2.076, "structure_is_from": "the Materials Project"}], "energy_above_that_mixture_meV_per_atom": 36}, "notes_on_the_results": {"notes": ["Through its 6 S, Ce shares edges with 2 Ce and 4 Th. Through its 6 S, Th shares edges with 4 Ce and 2 Th. That count leaves out Rb.", "The magnetic order is undecided, since the lowest states are too close to rank with confidence."], "on_the_method": {"known_error": "On compounds with a large volume per atom in our tests, it missed measured formation enthalpies by 0.06 eV per atom and volumes by 1.7% on average. Its competing phases and elements may have used any of our builds. Put on one zero, their energies agreed within 0.13 meV per atom in nine of ten, but about one magnetic run in fifty ended in another state."}}, "run_times": {"relaxation_and_ground_state": ["The learned potential PET-MAD, first guess at the structure, which DFT may not use (8 atoms): 13 s on 4 vCPUs (AMD EPYC).", "Our DFT code, r²SCAN+rVV10 single point (8 atoms, 48 k-points, spin-polarised): 2.2 min on 4 vCPUs (Intel Xeon).", "Our DFT code, r²SCAN+rVV10 single point, 15 runs (spin-polarised): from 20 s (8 atoms, 144 k-points, light settings) to 1.9 min (8 atoms, 384 k-points) on 16 vCPUs (Intel Xeon), summing to 12 min.", "Our DFT code, r²SCAN+rVV10 relaxation (8 atoms, 168 k-points, spin-polarised, 6 steps): 3.1 min on 16 vCPUs (Intel Xeon).", "Our DFT code, r²SCAN+rVV10 single point (8 atoms, 140 k-points, light settings): 12 s on 4 vCPUs (Intel Xeon).", "Our DFT code, r²SCAN+rVV10 single point with band energies (16 atoms, 192 k-points, bands at 166 k-points, spin-polarised): 3.4 min on 16 vCPUs (Intel Xeon).", "Our DFT code, r²SCAN+rVV10 single point with density of states (16 atoms, 40 k-points, 320-point k-mesh for the density of states, spin-polarised): 87 s on 16 vCPUs (Intel Xeon).", "Our DFT code, r²SCAN+rVV10+SOC single point with density of states (16 atoms, 40 k-points, 320-point k-mesh for the density of states): 13 min on 16 vCPUs (Intel Xeon).", "Together these used 9.1 vCPU-hours."]}}